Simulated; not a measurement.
{"formula": "BaNiF4", "space_group": "Cmc2_1", "property": "the electronic and static permittivities, Born charges and optical vibrations at Γ", "method": {"name": "the dielectric response, starting from the crystal as relaxed in revPBE", "program": "our DFT code", "run_in": "revPBE", "as_run": ["Our DFT code calculated the response to a field and the vibrations at Γ by perturbation theory in revPBE, for the relaxed crystal, in its magnetic order and averaged over that order's domains."], "by_quantity": ["birefringence: revPBE, of the electrons alone, at long wavelengths; in size", "refractive index: revPBE, of the electrons alone, at long wavelengths"], "in_general": "Perturbation theory gives the electronic permittivity and, except in most magnets, the Born charges. Where it can't take the ground state's functional, another stands in. Harmonic vibrations give the ions' part. Against measurements, r²SCAN's electronic permittivity was typically 5% off (HSE06's 2%), at worst 31% high or 66% low, and the top frequency 3%. Across 120 crystals, r²SCAN's static permittivity was typically 4% off below 20, and 21% above. Our DFT code gives the electrons' response and force constants. A repeat uses VASP. Our own scripts take slopes where runs give only forces or Berry phases, impose symmetry and sum rules, find the modes, and apply Gonze and Lee's formulas."}, "notes": ["Our DFT code calculated the response to a field and the vibrations at Γ by perturbation theory in revPBE, for the relaxed crystal, in its magnetic order and averaged over that order's domains."], "structure": {"cell": {"a": 4.237, "b": 15.151, "c": 5.946}, "sites": [["Ba", "4a", 0, 0.1481, 0], ["Ni", "4a", 0, 0.4145, 0.0447], ["F", "4a", 0, 0.0818, 0.5554], ["F", "4a", 0, 0.3031, 0.2337], ["F", "4a", 0, 0.3401, 0.7671], ["F", "4a", 0, 0.4724, 0.3632]], "relaxed_in": "revPBE", "starting_structure": "a measured one from the Crystallography Open Database"}, "values": {"electronic_permittivity": 2.86, "static_permittivity": 13.6, "refractive_index": 1.691, "birefringence": 0.181, "lowest_optical_vibration_at_Γ_in_cm⁻¹": 42, "highest_vibration_at_Γ_without_the_longitudinal_shift_in_cm⁻¹": 422, "highest_vibration_at_Γ_with_the_longitudinal_shift_in_cm⁻¹": 442}, "notes_on_the_results": {"notes": ["Electronic permittivity ε∞, with the ions held: 3.20 along a, 2.59 along b and 2.80 along c, with a mean of 2.86. Well below the gap and above the vibrations, the mean gives a refractive index of 1.691, and the birefringence is 0.181.", "Born charges in e, as means over directions: Ba +2.68 (principal values +2.32, +2.85 and +2.88), Ni +2.15, F1 −1.21 (principal values −1.97, −0.98 and −0.67), F2 −1.27 (principal values −1.53, −1.19 and −1.08), F3 −1.24 (principal values −1.61, −1.21 and −0.91), F4 −1.12 (principal values −1.61, −0.87 and −0.86). For a shift and a field along c they are +2.73, +2.22, −0.95, −1.19, −1.50 and −1.31.", "Static permittivity, with the ions free and the cell held: 10.9 along a, 20.1 along b and 9.91 along c, with a mean of 13.6. Of the 10.8 that the ions add to the mean, 4.34 comes from the vibration at 42 cm⁻¹ (kinetic energy 58% Ba and 32% F) and 1.30 from that at 206 cm⁻¹ (60% F and 39% Ni). The polar vibrations' mean frequency, weighted by what each adds and taken over inverse squares, is 61 cm⁻¹.", "Optical vibrations at Γ, without the longitudinal shift, run from 42 to 422 cm⁻¹, and number 33. The lowest one's kinetic energy is 58% Ba and 32% F, and the highest one's 96% F. With the field that a long polar wave brings, the highest frequency in any direction is 442 cm⁻¹, and that vibration's kinetic energy is 74% F and 24% Ni."]}, "run_times": {"this_calculation": ["Our DFT code, revPBE DFPT Γ-point phonons, permittivity and Born charges with their ground state (24 atoms, 40 k-points, 160-point k-mesh for the field's response in a reduced basis, spin-polarised): 50 min on 16 vCPUs (AMD EPYC)."]}}